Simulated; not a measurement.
{"formula": "Ba2Zn3", "space_group": "R-3m", "property": "relaxed structure and formation energy", "method": {"name": "r²SCAN", "program": "dft", "known_error": "On alloys and other crystals with few anions or none in our tests, it missed measured formation enthalpies by 0.05 eV per atom and volumes by 1.5% on average. Its competing phases and elements may have used any of our builds. Put on one zero, their energies agreed within 0.13 meV per atom in nine of ten, but about one magnetic run in fifty ended in another state."}, "notes": ["A learned potential took the relaxation's first steps, and DFT finished it. No distortion of lower symmetry was looked for, except any that an order of spins or orbitals brings, so the crystal may be unstable against one.", "The hull is built from a list of measured and predicted phases of these elements, in the same method. Most of those were relaxed by a learned potential and then loosely by DFT, which in a few left the potential's cell as it was.", "The states at the Fermi level are averaged over about 0.1 eV.", "A label such as Zn1 counts that element's sites, in the structure's order.", "The formation energy is relative to bcc Ba and hcp Zn.", "r²SCAN can give a metal moments that are too large, or that the real one lacks, and can choose the wrong order."], "structure": {"cell": {"a": 4.678, "c": 26.504}, "sites": [["Ba", "6c", 0, 0, 0.4177], ["Zn", "3a", 0, 0, 0], ["Zn", "6c", 0, 0, 0.166]], "relaxed_in": "r²SCAN", "before_relaxation": {"source": "a calculated one from the Alexandria database", "space_group": "R-3m", "cell": {"a": 4.767, "c": 25.962}, "sites": [["Ba", "6c", 0, 0, 0.4174], ["Zn", "3a", 0, 0, 0], ["Zn", "6c", 0, 0, 0.1659]]}}, "values": {"formation_energy_eV_per_atom": -0.116, "energy_above_hull_meV_per_atom": 99, "cohesive_energy_eV_per_atom": 1.81, "band_gap_eV": 0.0, "states_at_fermi_level_per_eV_per_atom": 0.85, "unenhanced_sommerfeld_coefficient_mJ_per_K2_per_mol_of_atoms": 2.01, "density_g_per_cm3": 4.67, "volume_Å3_per_atom": 33.49, "magnetic_order": "antiferromagnetic", "kind_of_order_is_decided_in_this_method": true, "net_moment_μB_per_formula_unit": 0.0, "dimensions_of_bonding": 3, "is_polar": false, "nearest_neighbours_Å": {"Zn–Zn": 2.7, "Ba–Zn": 3.46}, "neighbours": {"Ba": "9 Zn (3 at 3.46, 3 at 3.48 and 3 at 3.51 Å)", "Zn1": "6 Ba at 3.51 Å [octahedron, angles 84 to 96°]", "Zn2": "3 Zn at 2.70 Å and 6 Ba (3 at 3.46 and 3 at 3.48 Å)"}, "lowest_mixture_of_other_formulas": [{"formula": "BaZn5", "space_group": "Cmcm", "share_of_atoms": 0.533, "formation_energy_eV_per_atom": -0.26, "structure_is_from": "the Materials Project"}, {"formula": "Ba2Zn", "space_group": "I4/mmm", "share_of_atoms": 0.467, "formation_energy_eV_per_atom": -0.149, "structure_is_from": "the Materials Project"}], "energy_above_that_mixture_meV_per_atom": 92}, "notes_on_the_results": {"notes": ["The crystal lies 99 meV per atom above another structure of this formula, one from Alexandria in space group Immm. That structure has a formation energy of −0.215 eV per atom and 29.8 Å³ per atom, and is listed with 5 atoms in its primitive cell. On its own mesh of k-points, that structure's gap is zero in r²SCAN."]}, "run_times": {"relaxation_and_ground_state": ["The learned potential PET-MAD, first guess at the structure, which DFT may not use (5 atoms): 16 s on 4 vCPUs (AMD EPYC).", "r²SCAN single point, 9 runs: from 7 s (5 atoms, 242 k-points, light settings) to 42 s (5 atoms, 578 k-points, spin-polarised) on 4 vCPUs (Intel Xeon), summing to 2.9 min.", "r²SCAN single point, 3 runs (10 atoms, spin-polarised): from 6 s (289 k-points) to 13 s (128 k-points, light settings) on 16 vCPUs, summing to 26 s.", "r²SCAN relaxation (5 atoms, 256 k-points, spin-polarised, 5 steps): 11 s on 16 vCPUs (Intel Xeon).", "r²SCAN relaxation (5 atoms, 256 k-points, 3 steps): 14 s on 4 vCPUs (Intel Xeon).", "r²SCAN single point with band energies (10 atoms, 289 k-points, bands at 88 k-points, spin-polarised): 34 s on 16 vCPUs (Intel Xeon).", "Together these used 32 vCPU-minutes."]}}